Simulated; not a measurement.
{"formula": "Y6RhPd2", "space_group": "Immm", "property": "optical response and colour of a metal", "method": {"name": "r²SCAN", "program": "dft", "known_error": "In our tests on 21 metals, its reflectance near 633 nm missed the measured one by 4 percentage points in the median, but by 19 to 28 in copper, TiN and AuAl₂, and in an earlier test by 38 in VN."}, "notes": ["The spectrum is that of independent particles, without local fields or spin–orbit coupling. The free electrons' damping isn't calculated, but taken as 0.1 eV. The transitions between bands are smeared by 0.1 eV, and their lifetimes, which would smooth peaks and dips, are left out.", "A reflectance is a flat surface's at normal incidence, and the colour is that of its mirror reflection in daylight. They and ε are means over polarisations. The film is free-standing and has that mean ε, and the sunlight is AM1.5G. The sphere is far smaller than the wavelength, and a value for a range is a mean over photon energy.", "The lowest plasmon is taken as the first energy at which ε₁ rises through zero with an ε₂ under 2, or under 5 if that zero is sharp. The strongest peak of energy loss can lie far higher. Over 8 eV ε₁ often grazes zero, so the plasmon can be many eV wide, and another zero could have counted. Its energy hasn't been tested against measurement."], "values": {"unscreened_plasma_energy_of_free_electrons_eV": 1.78, "least_unscreened_plasma_energy_over_polarisations_eV": 1.58, "polarisation_of_plasmon_and_onset": "along b", "lowest_plasmon_eV": 11.13, "interband_onset_eV": null, "reflectance_percent": {"450 nm": 50, "550 nm": 56, "633 nm": 56, "650 nm": 56}, "permittivity_at_633_nm": {"ε1": -1.7, "ε2": 21}, "interband_ε2": {"0.5 eV": 68, "0.75 eV": 44, "1 eV": 30, "1.25 eV": 27, "1.5 eV": 27, "2 eV": 20, "3 eV": 9.9, "5 eV": 6.3}, "plasmonic_quality_−ε1/ε2_at_633_nm": 0.08, "colour_CIELAB": {"L*": 79, "a*": -2, "b*": 6, "C*": 6}, "sunlight_absorbed_by_an_opaque_piece_percent": 44, "daylight_through_a_10_nm_film_percent": 25, "width_of_hyperbolic_range_eV": 0.0, "absorption_of_a_small_sphere_in_water_um2_per_um3": {"400 to 700 nm": 19, "700 to 1350 nm": 5.2}, "mean_interband_ε2_from_800_to_2500_nm": 37}, "structure": {"cell": {"a": 9.638, "b": 9.676, "c": 9.695}, "sites": [["Y", "8l", 0, 0.3318, 0.3], ["Y", "8m", 0.1714, 0, 0.259], ["Y", "8n", 0.1834, 0.2619, 0], ["Rh", "2a", 0, 0, 0], ["Rh", "2d", 0.5, 0, 0.5], ["Pd", "4e", 0.3383, 0, 0], ["Pd", "4h", 0, 0.1319, 0.5]], "relaxed_in": "r²SCAN", "starting_structure": "a calculated one from the Alexandria database"}, "ground_state": {"method": "r²SCAN", "program": "dft", "energy_above_hull_meV_per_atom": 63, "magnetic_order": "none"}, "notes_on_the_results": {"notes": ["The free electrons' plasma energy is 1.78 eV (1.6 along a, 2.0 along b and 1.7 along c). The plasmon is given for light polarised along b, where the crystal conducts best. That polarisation's ε₁ first rises through zero at 0.26 eV, but with an ε₂ of 107 that is too damped to count as a plasmon. The lowest zero that is sharp, or has little loss, is the plasmon at 11.13 eV.", "For light polarised along b, the ε₂ of the transitions between bands is already over 1 at 0.3 eV, the lowest energy that is looked at, so no onset is given. A clear window, in which it stays under 1 just above the plasmon, is looked for only where the plasmon lies under 5 eV.", "At 633 nm, depending on the polarisation, it reflects 53% along a, 57% along b and 58% along c, a contrast of 5 points.", "The absorption of a small sphere of it in water has no strong, clear peak between 0.5 and 5 eV, but rises to 82 μm² per μm³ by 5 eV. The sphere's plasmon needs ε₁ near −3.5 and a small ε₂.", "From 0.72 eV to 1.81 eV, ε₁ is negative for one polarisation and positive for another, and that is the widest of several such stretches. But to count as hyperbolic it has to be larger in size than ε₂ in both, and no such range is 0.05 eV wide. Within that stretch it comes nearest at 1.01 eV, where ε is −4.5 + 32i along a, 4.8 + 33i along b and 3.2 + 25i along c."]}, "run_times": {"this_property": ["r²SCAN single point with independent-particle optics (18 atoms, 192 k-points, 335 bands, k·p interpolation between the k-points): 67 s on 16 vCPUs (AMD EPYC)."]}}